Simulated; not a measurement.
{"formula": "PbTe", "space_group": "Fm-3m", "property": "relaxed structure and formation energy", "method": {"name": "r²SCAN+rVV10", "program": "dft"}, "notes": ["The values with spin–orbit coupling rest on a further run, with no atom moved. All the others leave it out. In our tests on four compounds of Pb, formation energies lay 0.12 eV per atom below measured enthalpies on average without the coupling, and 0.03 below with it.", "The hull is built from a list of measured and predicted phases of these elements, in the same method. Most of those were relaxed by a learned potential and then loosely by DFT, which in a few left the potential's cell as it was.", "Without spin–orbit coupling, which lowers free atoms of Tl, Pb, Bi and Po, the cohesive energy is too high.", "The formation energy is relative to fcc Pb and trigonal Te.", "Our list of phases has no other structure of this formula, so none was compared.", "Its two gaps alone don't show whether spin–orbit coupling has inverted the bands.", "Without spin–orbit coupling, the gap in r²SCAN+rVV10 of a compound of Pb, Bi or Po can be far wider than the real one, as it is in PbTe and Bi₂Te₃.", "With spin–orbit coupling a gap in r²SCAN+rVV10 is usually too narrow, unless the bands are inverted, so it needn't be nearer the real one than the gap without."], "values": {"formation_energy_eV_per_atom": -0.489, "energy_above_hull_meV_per_atom": 0, "cohesive_energy_eV_per_atom": 3.29, "band_gap_eV": 1.02, "gap_is_direct": true, "least_direct_gap_eV": 1.02, "density_g_per_cm3": 8.13, "volume_Å3_per_atom": 34.17, "magnetic_order": "none", "formation_energy_with_spin_orbit_eV_per_atom": -0.394, "band_gap_with_spin_orbit_eV": 0.09, "least_direct_gap_with_spin_orbit_eV": 0.09, "dimensions_of_bonding": 3, "is_polar": false, "nearest_neighbours_Å": {"Pb–Te": 3.25}, "neighbours": {"Pb": "6 Te at 3.25 Å [PbTe₆ octahedron]", "Te": "6 Pb at 3.25 Å"}, "lowest_mixture_of_other_formulas": [{"formula": "PbTe2", "space_group": "I4/mcm", "share_of_atoms": 0.75, "formation_energy_eV_per_atom": -0.276, "structure_is_by_analogy": true}, {"formula": "Pb", "share_of_atoms": 0.25}], "energy_above_that_mixture_meV_per_atom": -282}, "measured": ["Measured at 298 K: a = 6.454 Å (Noda et al., Acta Crystallographica C, 1987; COD 9011358). The relaxed volume is 1.7% larger.", "The measured enthalpy of formation is −0.366 eV per atom, at 298 K, taken here to be of the form with space group Fm-3m (quoted by Wikipedia).", "The measured band gap is 0.19 eV, at 4 K, taken here to be of the form with space group Fm-3m (quoted by Romero et al., arXiv:0808.3152, 2008).", "The measured distance between the levels that may invert is 0.19 eV, at 4 K (quoted by Ye et al., arXiv:1704.07516, 2017).", "The measured topological class is trivial, by angle-resolved photoemission, on a single crystal (Tanaka et al., arXiv:1206.5399, 2012).", "The measured electron mass is 0.024 mₑ, the transverse mass, at 4 K (quoted by Egerton, thesis, 1968).", "The measured hole mass is 0.022 ± 0.003 mₑ, the transverse mass, at 4 K (quoted by Egerton, thesis, 1968).", "The measured bulk modulus is 39.8 GPa, at 300 K (quoted by Zhang et al., Physical Review B, 2009).", "The measured isotropic shear modulus is 23.1 GPa (quoted by Toher et al., arXiv:1611.05714, 2016).", "The measured isotropic Poisson's ratio is 0.256 (quoted by Toher et al., arXiv:1611.05714, 2016).", "The measured hardness is 0.353 GPa, a mean Vickers hardness, under 0.98 N, by microindentation, on grains of the natural mineral (Young, thesis, 1961).", "The measured Debye temperature is 168 K, from the low-temperature heat capacity, on a single crystal (Matsushita et al., arXiv:cond-mat/0605717, 2006).", "The measured pressure of the first change of structure is 5.7 GPa, at room temperature, by infrared absorption, on thin flakes (Xi et al., arXiv:1406.1726, 2014).", "The measured melting point is 1197 K (quoted by Mousatov and Hartnoll, arXiv:1908.04792, 2019).", "The measured heat capacity is 25.25 J/(K·mol of atoms), at 298 K (quoted by the CRC Handbook of Chemistry and Physics, 2000).", "The measured standard entropy is 55 J/(K·mol of atoms), at 298 K (quoted by the CRC Handbook of Chemistry and Physics, 2000).", "The measured thermal conductivity of the lattice is 2.5 W/(m K), at 300 K (quoted by Toher et al., arXiv:1407.7789, 2014).", "The measured highest zone-centre phonon that isn't an LO mode is 31.7 cm⁻¹, a transverse optical mode, at 300 K (quoted by Zhang et al., Physical Review B, 2009).", "The measured electronic permittivity is 33, from the infrared refractive index (quoted by Egerton, thesis, 1968).", "The measured electron mobility is 1600 cm²/(V s), at 295 K, by the Hall effect, on a single crystal (quoted by Egerton, thesis, 1968).", "The measured hole mobility is 750 cm²/(V s), at 295 K, by the Hall effect, on a single crystal (quoted by Egerton, thesis, 1968).", "The measured electron affinity is 4.6 ± 0.3 eV, by photoemission (Spicer and Lapeyre, Physical Review, 1965).", "The measured elastic constants are C₁₁ = 125.8 GPa, C₁₂ = 4.38 GPa and C₄₄ = 14.9 GPa, at 10 K (quoted by Wagner, 2007).", "Other published values of the elastic constants are C₁₁ = 108 GPa, C₁₂ = 7.65 GPa and C₄₄ = 13.4 GPa, at 303 K (quoted by Wagner, 2007).", "A measured enthalpy of formation is usually for about 298 K, and from the elements in their standard states. It includes zero-point motion and the heat that the compound and its elements take up from 0 K, which a calculated formation energy leaves out.", "A measured gap includes the effects of vibrations and of spin–orbit coupling, which usually narrow it, and an optical one is lower again by the exciton's binding. Where the gap is indirect, a value that isn't said to be direct or indirect may be the lowest direct gap.", "Measured: band gap 0.29 eV (cubic, 300 K).", "Measured: band gap 0.19 eV (rock salt, 4 K, earlier experiment).", "Measured: band gap 0.32 eV (direct).", "Measured: cohesive energy 465 kJ/mol (heats of formation).", "Measured: density 8.25 g/cm³ (NaCl type, X-ray density from lattice constant).", "Measured: density 8.2459 g/cm³ (cubic).", "Measured: density 8.16 g/cm³ (altaite, 293 K).", "Measured: formation enthalpy -70.8 kJ/mol (altaite, 298.15 K).", "Measured: formation enthalpy -70.3 kJ/mol, or -0.364 eV/atom.", "Measured: formation enthalpy -73.2 kJ/mol (B1, 298 K).", "Measured: smallest direct gap 0.32 eV (rocksalt, 300 K).", "Measured: smallest direct gap 0.32 eV (rocksalt, 300 K, direct).", "Measured: volume 29.18 Å³/atom (diffraction).", "Measured: volume 33.73 Å³/atom (diffraction)."], "structure": {"cell": {"a": 6.49}, "sites": [["Pb", "4a", 0, 0, 0], ["Te", "4b", 0.5, 0.5, 0.5]], "relaxed_in": "r²SCAN+rVV10", "before_relaxation": {"source": "a guess, made by putting other elements into a known structure and scaling its cell", "space_group": "R3m", "cell": {"a": 4.519, "c": 11.905}, "sites": [["Pb", "3a", 0, 0, 0], ["Te", "3a", 0, 0, 0.4634]]}}, "notes_on_the_results": {"notes": ["DFT reaches this structure both by itself and after a learned potential has taken the relaxation's first steps. No distortion of lower symmetry was looked for, except any that an order of spins or orbitals brings, so the crystal may be unstable against one.", "The crystal's relaxation began in space group R3m with 2 atoms in the primitive cell, and ended within 0.03 Å of the higher symmetry of space group Fm-3m.", "Through its 6 Te, Pb shares edges with 12 Pb, and corners with 6 Pb (Pb–Te–Pb 180°).", "The crystal's strongest bonds, judged by their lengths, formed layers before its relaxation, and now form a three-dimensional network. A bond that joins them, Pb–Te, has shortened from 3.56 to 3.25 Å.", "The relaxed crystal is itself among the listed phases, one from the Materials Project, and the Materials Project or the COD lists a sample in its space group.", "No moments survive from a start with parallel spins.", "The band gap is direct, at L."], "on_the_method": {"known_error": "On compounds with a large volume per atom in our tests, it missed measured formation enthalpies by 0.06 eV per atom and volumes by 1.7% on average. Its competing phases and elements may have used any of our builds. Put on one zero, their energies agreed within 0.13 meV per atom in nine of ten, but about one magnetic run in fifty ended in another state."}}, "run_times": {"relaxation_and_ground_state": ["The learned potential PET-MAD, first guess at the structure, which DFT may not use (2 atoms): 11 s on 4 vCPUs (AMD EPYC).", "r²SCAN+rVV10 single point, 3 runs (2 atoms, 5×5×5 k-mesh): from 5 s to 9 s (spin-polarised) on 4 vCPUs, summing to 23 s.", "r²SCAN+rVV10 relaxation, 4 runs (2 atoms): from 8 s (108 k-points, 5 steps) to 14 s (5×5×5 k-mesh, 7 steps) on 4 vCPUs, summing to 43 s.", "r²SCAN+rVV10 single point with band energies, 2 runs (2 atoms, 5×5×5 k-mesh): 5 s (bands at 13 k-points) and 6 s (bands at 47 k-points) on 4 vCPUs.", "r²SCAN+rVV10+SOC single point with band energies, 2 runs (2 atoms, 5×5×5 k-mesh): 6 s (bands at 9 k-points) and 6 s (with a search for the band edges over many further k-points) on 4 vCPUs (AMD EPYC).", "Together these used 6.7 vCPU-minutes."]}}